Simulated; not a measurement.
{"formula": "ZnSbF5", "space_group": "P2_1/c", "property": "infrared spectrum", "method": {"name": "r²SCAN, from the harmonic vibrations at Γ and the Born charges", "program": "dft", "known_error": "In our tests of r²SCAN on 200 measured infrared and Raman lines of 41 crystals, half of the frequencies were within 1.6% and nine in ten within 7%, soft ones worst, but no intensity was compared with a measurement."}, "notes": ["By symmetry, the optical modes are 21Ag + 21Bg, seen in Raman spectra alone; and 20Au + 19Bu, seen in infrared spectra alone.", "Only a few kinds of bond are examined in naming a mode's motion, so it may also stretch others.", "The lines are at their harmonic, transverse frequencies. Stability away from Γ wasn't calculated. Intensities are areas, averaged over directions and for a mole of the formula as it's written. A relative one has the largest as 100, and is null where symmetry forbids the line. Brackets give the direction of the field that is absorbed. Only the main shares of the kinetic energy are given.", "The values leave out spin–orbit coupling.", "The remaining notes are on the crystal's structure and ground state.", "The gap of a halide in r²SCAN is typically 25 to 35% too narrow, by our tests."], "caution": "Some of these results are doubtful; see the notes after them.", "values": {"infrared_active_lines": 39, "strongest_line_cm-1": 413, "its_intensity_km_per_mol": 321, "total_intensity_km_per_mol": 2393, "highest_polar_longitudinal_frequency_cm-1": 571, "lines": [{"frequency_cm-1": 41, "symmetry": "Bg", "relative_intensity": null, "raman_active": true, "kinetic_energy": "F 98%"}, {"frequency_cm-1": 46, "symmetry": "Au (∥ b)", "relative_intensity": 0, "raman_active": false, "kinetic_energy": "F 64%, Sb 26%"}, {"frequency_cm-1": 58, "symmetry": "Ag", "relative_intensity": null, "raman_active": true, "kinetic_energy": "F 57%, Sb 37%"}, {"frequency_cm-1": 59, "symmetry": "Bu (⊥ b)", "relative_intensity": 0, "raman_active": false, "kinetic_energy": "F 89%"}, {"frequency_cm-1": 62, "symmetry": "Bg", "relative_intensity": null, "raman_active": true, "kinetic_energy": "Sb 54%, F 30%, Zn 16%"}, {"frequency_cm-1": 72, "symmetry": "Au (∥ b)", "relative_intensity": 0, "raman_active": false, "kinetic_energy": "F 71%, Zn 18%"}, {"frequency_cm-1": 73, "symmetry": "Ag", "relative_intensity": null, "raman_active": true, "kinetic_energy": "Sb 50%, F 29%, Zn 21%"}, {"frequency_cm-1": 78, "symmetry": "Ag", "relative_intensity": null, "raman_active": true, "kinetic_energy": "F 50%, Sb 45%"}, {"frequency_cm-1": 80, "symmetry": "Au (∥ b)", "relative_intensity": 0, "raman_active": false, "kinetic_energy": "F 58%, Sb 22%, Zn 21%"}, {"frequency_cm-1": 87, "symmetry": "Bg", "relative_intensity": null, "raman_active": true, "kinetic_energy": "Sb 48%, F 45%"}, {"frequency_cm-1": 89, "symmetry": "Bu (⊥ b)", "relative_intensity": 6, "raman_active": false, "kinetic_energy": "F 48%, Sb 37%"}, {"frequency_cm-1": 94, "symmetry": "Bg", "relative_intensity": null, "raman_active": true, "kinetic_energy": "Zn 39%, Sb 35%, F 26%"}, {"frequency_cm-1": 102, "symmetry": "Ag", "relative_intensity": null, "raman_active": true, "kinetic_energy": "F 62%, Sb 25%"}, {"frequency_cm-1": 106, "symmetry": "Bu (⊥ b)", "relative_intensity": 4, "raman_active": false, "kinetic_energy": "F 54%, Zn 25%, Sb 21%"}, {"frequency_cm-1": 107, "symmetry": "Au (∥ b)", "relative_intensity": 2, "raman_active": false, "kinetic_energy": "F 63%, Sb 20%, Zn 17%"}, {"frequency_cm-1": 119, "symmetry": "Ag", "relative_intensity": null, "raman_active": true, "kinetic_energy": "F 40%, Zn 36%, Sb 24%"}, {"frequency_cm-1": 124, "symmetry": "Bg", "relative_intensity": null, "raman_active": true, "kinetic_energy": "F 57%, Sb 22%, Zn 21%"}, {"frequency_cm-1": 130, "symmetry": "Ag", "relative_intensity": null, "raman_active": true, "kinetic_energy": "F 65%, Sb 31%"}, {"frequency_cm-1": 133, "symmetry": "Bg", "relative_intensity": null, "raman_active": true, "kinetic_energy": "F 75%, Zn 19%"}, {"frequency_cm-1": 137, "symmetry": "Bu (⊥ b)", "relative_intensity": 3, "raman_active": false, "kinetic_energy": "F 64%, Zn 19%, Sb 16%"}, {"frequency_cm-1": 138, "symmetry": "Au (∥ b)", "relative_intensity": 8, "raman_active": false, "kinetic_energy": "F 63%, Zn 31%"}, {"frequency_cm-1": 141, "symmetry": "Ag", "relative_intensity": null, "raman_active": true, "kinetic_energy": "F 54%, Zn 37%"}, {"frequency_cm-1": 144, "symmetry": "Au (∥ b)", "relative_intensity": 0, "raman_active": false, "kinetic_energy": "Zn 36%, F 32%, Sb 32%"}, {"frequency_cm-1": 151, "symmetry": "Bu (⊥ b)", "relative_intensity": 5, "raman_active": false, "kinetic_energy": "F 42%, Zn 41%, Sb 17%"}, {"frequency_cm-1": 154, "symmetry": "Ag", "relative_intensity": null, "raman_active": true, "kinetic_energy": "F 87%"}, {"frequency_cm-1": 157, "symmetry": "Au (∥ b)", "relative_intensity": 33, "raman_active": false, "kinetic_energy": "F 61%, Sb 36%"}, {"frequency_cm-1": 158, "symmetry": "Bg", "relative_intensity": null, "raman_active": true, "kinetic_energy": "Zn 47%, F 36%, Sb 17%"}, {"frequency_cm-1": 160, "symmetry": "Bu (⊥ b)", "relative_intensity": 15, "raman_active": false, "kinetic_energy": "F 69%, Zn 26%"}, {"frequency_cm-1": 161, "symmetry": "Ag", "relative_intensity": null, "raman_active": true, "kinetic_energy": "F 59%, Zn 39%"}, {"frequency_cm-1": 175, "symmetry": "Bg", "relative_intensity": null, "raman_active": true, "kinetic_energy": "F 61%, Sb 23%, Zn 16%"}, {"frequency_cm-1": 179, "symmetry": "Bu (⊥ b)", "relative_intensity": 9, "raman_active": false, "kinetic_energy": "F 64%, Sb 28%"}, {"frequency_cm-1": 179, "symmetry": "Au (∥ b)", "relative_intensity": 0, "raman_active": false, "kinetic_energy": "F 64%, Zn 29%"}, {"frequency_cm-1": 186, "symmetry": "Ag", "relative_intensity": null, "raman_active": true, "kinetic_energy": "F 61%, Zn 29%"}, {"frequency_cm-1": 188, "symmetry": "Au (∥ b)", "relative_intensity": 57, "raman_active": false, "kinetic_energy": "F 61%, Zn 30%"}, {"frequency_cm-1": 195, "symmetry": "Bu (⊥ b)", "relative_intensity": 82, "raman_active": false, "kinetic_energy": "F 85%"}, {"frequency_cm-1": 195, "symmetry": "Bg", "relative_intensity": null, "raman_active": true, "kinetic_energy": "F 79%, Zn 18%"}, {"frequency_cm-1": 199, "symmetry": "Bg", "relative_intensity": null, "raman_active": true, "kinetic_energy": "F 70%, Zn 25%"}, {"frequency_cm-1": 206, "symmetry": "Bu (⊥ b)", "relative_intensity": 17, "raman_active": false, "kinetic_energy": "F 64%, Zn 29%"}, {"frequency_cm-1": 211, "symmetry": "Bu (⊥ b)", "relative_intensity": 24, "raman_active": false, "kinetic_energy": "F 89%"}, {"frequency_cm-1": 211, "symmetry": "Bg", "relative_intensity": null, "raman_active": true, "kinetic_energy": "F 82%"}, {"frequency_cm-1": 216, "symmetry": "Au (∥ b)", "relative_intensity": 7, "raman_active": false, "kinetic_energy": "F 66%, Zn 18%, Sb 15%"}, {"frequency_cm-1": 220, "symmetry": "Ag", "relative_intensity": null, "raman_active": true, "kinetic_energy": "F 60%, Zn 36%"}, {"frequency_cm-1": 220, "symmetry": "Au (∥ b)", "relative_intensity": 9, "raman_active": false, "kinetic_energy": "F 97%"}, {"frequency_cm-1": 225, "symmetry": "Bu (⊥ b)", "relative_intensity": 33, "raman_active": false, "kinetic_energy": "F 90%"}, {"frequency_cm-1": 230, "symmetry": "Ag", "relative_intensity": null, "raman_active": true, "kinetic_energy": "F 82%", "motion": "stretches Sb–F"}, {"frequency_cm-1": 236, "symmetry": "Bg", "relative_intensity": null, "raman_active": true, "kinetic_energy": "F 75%, Zn 18%"}, {"frequency_cm-1": 238, "symmetry": "Au (∥ b)", "relative_intensity": 18, "raman_active": false, "kinetic_energy": "F 71%"}, {"frequency_cm-1": 243, "symmetry": "Ag", "relative_intensity": null, "raman_active": true, "kinetic_energy": "F 94%"}, {"frequency_cm-1": 243, "symmetry": "Bu (⊥ b)", "relative_intensity": 30, "raman_active": false, "kinetic_energy": "F 80%"}, {"frequency_cm-1": 259, "symmetry": "Au (∥ b)", "relative_intensity": 21, "raman_active": false, "kinetic_energy": "F 76%, Sb 21%"}, {"frequency_cm-1": 260, "symmetry": "Bg", "relative_intensity": null, "raman_active": true, "kinetic_energy": "F 89%"}, {"frequency_cm-1": 275, "symmetry": "Bu (⊥ b)", "relative_intensity": 37, "raman_active": false, "kinetic_energy": "F 64%, Zn 24%"}, {"frequency_cm-1": 276, "symmetry": "Ag", "relative_intensity": null, "raman_active": true, "kinetic_energy": "F 76%"}, {"frequency_cm-1": 285, "symmetry": "Ag", "relative_intensity": null, "raman_active": true, "kinetic_energy": "F 77%, Zn 17%"}, {"frequency_cm-1": 285, "symmetry": "Au (∥ b)", "relative_intensity": 23, "raman_active": false, "kinetic_energy": "F 92%"}, {"frequency_cm-1": 296, "symmetry": "Bg", "relative_intensity": null, "raman_active": true, "kinetic_energy": "F 67%, Sb 17%, Zn 16%"}, {"frequency_cm-1": 302, "symmetry": "Bu (⊥ b)", "relative_intensity": 21, "raman_active": false, "kinetic_energy": "F 83%", "motion": "stretches Zn–F"}, {"frequency_cm-1": 307, "symmetry": "Au (∥ b)", "relative_intensity": 5, "raman_active": false, "kinetic_energy": "F 77%, Zn 17%"}, {"frequency_cm-1": 315, "symmetry": "Bg", "relative_intensity": null, "raman_active": true, "kinetic_energy": "F 82%"}, {"frequency_cm-1": 316, "symmetry": "Ag", "relative_intensity": null, "raman_active": true, "kinetic_energy": "F 94%"}, {"frequency_cm-1": 321, "symmetry": "Bg", "relative_intensity": null, "raman_active": true, "kinetic_energy": "F 83%"}, {"frequency_cm-1": 330, "symmetry": "Bu (⊥ b)", "relative_intensity": 2, "raman_active": false, "kinetic_energy": "F 79%"}, {"frequency_cm-1": 330, "symmetry": "Au (∥ b)", "relative_intensity": 26, "raman_active": false, "kinetic_energy": "F 87%", "motion": "stretches Zn–F"}, {"frequency_cm-1": 354, "symmetry": "Au (∥ b)", "relative_intensity": 11, "raman_active": false, "kinetic_energy": "F 87%", "motion": "stretches Zn–F"}, {"frequency_cm-1": 358, "symmetry": "Ag", "relative_intensity": null, "raman_active": true, "kinetic_energy": "F 77%"}, {"frequency_cm-1": 375, "symmetry": "Bg", "relative_intensity": null, "raman_active": true, "kinetic_energy": "F 79%, Zn 18%", "motion": "stretches Zn–F"}, {"frequency_cm-1": 388, "symmetry": "Bu (⊥ b)", "relative_intensity": 41, "raman_active": false, "kinetic_energy": "F 89%", "motion": "stretches Sb–F and Zn–F"}, {"frequency_cm-1": 396, "symmetry": "Ag", "relative_intensity": null, "raman_active": true, "kinetic_energy": "F 96%", "motion": "stretches Zn–F and Sb–F"}, {"frequency_cm-1": 407, "symmetry": "Bg", "relative_intensity": null, "raman_active": true, "kinetic_energy": "F 95%", "motion": "stretches Sb–F and Zn–F"}, {"frequency_cm-1": 413, "symmetry": "Bu (⊥ b)", "relative_intensity": 100, "raman_active": false, "kinetic_energy": "F 93%", "motion": "stretches Zn–F and Sb–F"}, {"frequency_cm-1": 418, "symmetry": "Ag", "relative_intensity": null, "raman_active": true, "kinetic_energy": "F 94%", "motion": "stretches Sb–F and Zn–F"}, {"frequency_cm-1": 430, "symmetry": "Au (∥ b)", "relative_intensity": 9, "raman_active": false, "kinetic_energy": "F 93%", "motion": "stretches Zn–F and Sb–F"}, {"frequency_cm-1": 431, "symmetry": "Bg", "relative_intensity": null, "raman_active": true, "kinetic_energy": "F 92%", "motion": "stretches Sb–F and Zn–F"}, {"frequency_cm-1": 443, "symmetry": "Ag", "relative_intensity": null, "raman_active": true, "kinetic_energy": "F 93%", "motion": "stretches Sb–F and Zn–F"}, {"frequency_cm-1": 473, "symmetry": "Bg", "relative_intensity": null, "raman_active": true, "kinetic_energy": "F 92%", "motion": "stretches Sb–F"}, {"frequency_cm-1": 486, "symmetry": "Bu (⊥ b)", "relative_intensity": 39, "raman_active": false, "kinetic_energy": "F 93%", "motion": "stretches Sb–F and Zn–F"}, {"frequency_cm-1": 495, "symmetry": "Au (∥ b)", "relative_intensity": 4, "raman_active": false, "kinetic_energy": "F 93%", "motion": "stretches Sb–F and Zn–F"}, {"frequency_cm-1": 520, "symmetry": "Au (∥ b)", "relative_intensity": 39, "raman_active": false, "kinetic_energy": "F 92%", "motion": "stretches Sb–F"}, {"frequency_cm-1": 541, "symmetry": "Ag", "relative_intensity": null, "raman_active": true, "kinetic_energy": "F 95%", "motion": "stretches Sb–F and Zn–F"}, {"frequency_cm-1": 549, "symmetry": "Bu (⊥ b)", "relative_intensity": 5, "raman_active": false, "kinetic_energy": "F 91%", "motion": "stretches Sb–F and Zn–F"}, {"frequency_cm-1": 567, "symmetry": "Bg", "relative_intensity": null, "raman_active": true, "kinetic_energy": "F 89%", "motion": "stretches Sb–F"}]}, "structure": {"cell": {"a": 5.619, "b": 9.998, "c": 8.173, "beta": 121.73}, "sites": [["Zn", "4e", 0.0369, 0.0218, 0.3116], ["Sb", "4e", 0.4487, 0.7246, 0.6708], ["F", "4e", 0.1335, 0.6063, 0.039], ["F", "4e", 0.1982, 0.6799, 0.3926], ["F", "4e", 0.2088, 0.5679, 0.6816], ["F", "4e", 0.3111, 0.0825, 0.8497], ["F", "4e", 0.3515, 0.1484, 0.442]], "relaxed_in": "r²SCAN", "starting_structure": "a calculated one from the Alexandria database"}, "ground_state": {"method": "r²SCAN", "program": "dft", "energy_above_hull_meV_per_atom": 35, "magnetic_order": "none"}, "notes_on_the_results": {"notes": ["The second strongest line, at 195 cm⁻¹, is 82% as strong as the strongest, so a small error could make them change places.", "The Born charges, as means over directions and each element's atoms, are 2.55 for Zn, 3.90 for Sb and −1.29 for F. A line's dipole needn't follow from the mean Born charges, since their principal values run from 3.11 to 4.56 for Sb and from −2.52 to −0.56 for F.", "The remaining notes are on the crystal's structure and ground state.", "Learned potentials relaxed some other structures of this formula and put them higher, and DFT didn't calculate them, so one may still be lower."]}, "run_times": {"this_property": ["r²SCAN DFPT Γ-point phonons, permittivity and Born charges with their ground state (28 atoms, 24 k-points, further k-points of its own for the field's response): 2.4 min on 16 vCPUs (Intel Xeon)."]}}